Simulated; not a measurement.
{"series": "XPS lines: Cl on the dangling bonds in a stack of HfO₂ on Ge(001)", "what_changes": "the site. The atom with the hole differs too, as each member says", "about": "These values are gathered from the members' own records, and the series may have further members that aren't given here. A pair of members is compared in the methods that have both. The methods disagree on it if two put it in opposite orders, each by more than any stated margin, and it's otherwise too close to tell if one is within that margin. Signs are counted likewise. A percentage is null where the mean size is within the margin. Agreement between methods doesn't show that they're right.", "quantities": [{"quantity": "the added atom's Cl 2p₃/₂ binding energy from the valence edge of Ge, in eV, with the defect in charge 0", "methods_and_checks": ["XPS binding energies by ΔSCF in VASP 6.6.1, with plane waves to 420 eV and PAW potentials, in the screened hybrid HSE06, the meta-GGA r²SCAN and the GGA PBEsol, each self-consistent. A binding energy is the total energy with one core electron taken from one atom, less the ground state's, with the atoms held. The valence electrons relax about the hole. The hole is spherical and has no spin, and the other core electrons are frozen, so there are no multiplets, spin–orbit splittings, satellites or widths. The structures were relaxed beforehand in our DFT code's HSE06. The runs have the one k-point (¼, ¼, ¼). The electron leaves the cell, and the hole's periodic images are removed by this study's own solution of Komsa and Pasquarello's model, with the layers' calculated optical permittivities. That leaves a lone hole at its nearest interface, with the thick layer on each side going on for ever, and with any layer of under 8.5 Å between them as it is. No layer has free carriers. The defect has the lowest form that a search found near its site, from starts that were built by rule or proposed by learned potentials. It's named as it was built, and its bonds show what it became. Only a few of the added and near atoms have a hole. Most near ones were picked for a bond to an added atom or for the largest change of their potential in our DFT code, so they aren't typical. Each charge has the spin that a search for lower electronic states found in our DFT code, and keeps it with the hole. Of the charges that stayed at the defect, those given are up to three that HSE06 has lowest as the Fermi level crosses the gap of Ge, with the one at its top, and the neutral one of a bare O vacancy. None under −4 was tried, and those over +4 only for some impurities and added protons. The defect's own images are removed by that model too, with static permittivities, and its cell is lined up with the clean stack at the far atoms. Each binding energy is calculated as a difference from the same line in a gas, and put on an absolute scale by the measured Cl 2p₃/₂ at 207.22 eV in HCl (as given in Jolly, Lawrence Berkeley Laboratory report LBL-2565, 1974, on an old scale that is probably about 0.2 eV low). A shift uses no measured value. The valence edge of Ge is its bulk's, at the layer's middle in the clean stack, in each functional's own bands, and a crystal's includes spin–orbit coupling. Its distance from this cell's last filled level is our DFT code's, with r²SCAN's for PBEsol. A measurement from the Fermi level is higher by that level's height over the edge. Against measurements, this study's HSE06 values (r²SCAN's at metals) were off on average by 0.32 eV (28.4%) in 55 shifts of atoms at interfaces or defects (with the right sign in 50 of the 51 of 0.3 eV or more), 0.33 eV (12.1%) in 16 shifts between layers (with the right sign in 16 of the 16 of 0.3 eV or more) and 0.42 eV (42% of a typical shift of 1 eV) in 38 lines counted from another element's or from a metal's Fermi level. Our marks are 25% with nine right signs in ten for each of the first two groups, and 0.5 eV for the third. By those, the first misses. Without GeO₂'s values, whose miss led us to change Ge's PAW file, the first group was 0.29 eV (26.6%) off, and the first misses. 49 more measured values have no calculated one. A measured peak's assignment to a bonding is itself often inferred, and some were measured on another shell, as Ga's and Ge's 3d. As a test of the frozen core, HSE06's shifts between gas molecules were set against all-electron ΔSCF in PySCF: Cl 2p was, on average over 2 shifts, 0.04 eV (4%) too large. Each value is one atom's, in one small model, and atoms of one bonding differ by a few tenths of an eV in a glass. The core is frozen but for the hole."], "members": [{"member": "a dangling bond on Ge, backed by three Ge, with Cl (built at H107), 0.2 Å into the amorphous HfO₂ from interface 2: Cl216, added, with bonds to one Ge and one Hf", "note": "With the defect in charge 0, 9 bonds beyond the defect's own atoms have formed or broken, so the changes include a rearrangement of the stack."}, {"member": "a dangling bond on Ge, backed by two Ge and one O, with Cl (built at H105), 0.1 Å into the amorphous HfO₂ from interface 2: Cl216, added, with bonds to one Ge", "HSE06": 198.34, "r²SCAN": 198.55, "PBEsol": 198.74}]}, {"quantity": "the change that the defect makes in an atom's Ge 2p binding energy, in eV, with the defect in charge 0", "methods_and_checks": ["XPS binding energies by ΔSCF in VASP 6.6.1, with plane waves to 420 eV and PAW potentials, in the screened hybrid HSE06, the meta-GGA r²SCAN and the GGA PBEsol, each self-consistent. A binding energy is the total energy with one core electron taken from one atom, less the ground state's, with the atoms held. The valence electrons relax about the hole. The hole is spherical and has no spin, and the other core electrons are frozen, so there are no multiplets, spin–orbit splittings, satellites or widths. The structures were relaxed beforehand in our DFT code's HSE06. The runs have the one k-point (¼, ¼, ¼). The electron leaves the cell, and the hole's periodic images are removed by this study's own solution of Komsa and Pasquarello's model, with the layers' calculated optical permittivities. That leaves a lone hole at its nearest interface, with the thick layer on each side going on for ever, and with any layer of under 8.5 Å between them as it is. No layer has free carriers. The defect has the lowest form that a search found near its site, from starts that were built by rule or proposed by learned potentials. It's named as it was built, and its bonds show what it became. Only a few of the added and near atoms have a hole. Most near ones were picked for a bond to an added atom or for the largest change of their potential in our DFT code, so they aren't typical. Each charge has the spin that a search for lower electronic states found in our DFT code, and keeps it with the hole. Of the charges that stayed at the defect, those given are up to three that HSE06 has lowest as the Fermi level crosses the gap of Ge, with the one at its top, and the neutral one of a bare O vacancy. None under −4 was tried, and those over +4 only for some impurities and added protons. The defect's own images are removed by that model too, with static permittivities, and its cell is lined up with the clean stack at the far atoms. Each binding energy is calculated as a difference from the same line in a gas. A shift uses no measured value. The valence edge of Ge is its bulk's, at the layer's middle in the clean stack, in each functional's own bands, and a crystal's includes spin–orbit coupling. Its distance from this cell's last filled level is our DFT code's, with r²SCAN's for PBEsol. A measurement from the Fermi level is higher by that level's height over the edge. Against measurements, this study's HSE06 values (r²SCAN's at metals) were off on average by 0.32 eV (28.4%) in 55 shifts of atoms at interfaces or defects (with the right sign in 50 of the 51 of 0.3 eV or more), 0.33 eV (12.1%) in 16 shifts between layers (with the right sign in 16 of the 16 of 0.3 eV or more) and 0.42 eV (42% of a typical shift of 1 eV) in 38 lines counted from another element's or from a metal's Fermi level. Our marks are 25% with nine right signs in ten for each of the first two groups, and 0.5 eV for the third. By those, the first misses. Without GeO₂'s values, whose miss led us to change Ge's PAW file, the first group was 0.29 eV (26.6%) off, and the first misses. 49 more measured values have no calculated one. A measured peak's assignment to a bonding is itself often inferred, and some were measured on another shell, as Ga's and Ge's 3d. Of the shifts in the first two groups, Ge's 5 were 0.70 eV (39%) off, too small. As a test of the frozen core, HSE06's shifts between gas molecules were set against all-electron ΔSCF in PySCF: Ge 2p was, on average over 4 shifts, 0.04 eV (1%) too large. Each value is one atom's, in one small model, and atoms of one bonding differ by a few tenths of an eV in a glass. The core is frozen but for the hole."], "members": [{"member": "a dangling bond on Ge, backed by three Ge, with Cl (built at H107), 0.2 Å into the amorphous HfO₂ from interface 2: Ge5, bonded to the added Cl, with bonds to three Ge and one Cl", "note": "With the defect in charge 0, 9 bonds beyond the defect's own atoms have formed or broken, so the changes include a rearrangement of the stack."}, {"member": "a dangling bond on Ge, backed by two Ge and one O, with Cl (built at H105), 0.1 Å into the amorphous HfO₂ from interface 2: Ge3, bonded to the added Cl, with bonds to two Ge, one Cl and one O", "HSE06": 0.37, "r²SCAN": 0.34}]}, {"quantity": "the change that the defect makes in an atom's O 1s binding energy, in eV, with the defect in charge 0", "methods_and_checks": ["XPS binding energies by ΔSCF in VASP 6.6.1, with plane waves to 420 eV and PAW potentials, in the screened hybrid HSE06, the meta-GGA r²SCAN and the GGA PBEsol, each self-consistent. A binding energy is the total energy with one core electron taken from one atom, less the ground state's, with the atoms held. The valence electrons relax about the hole. The hole is spherical and has no spin, and the other core electrons are frozen, so there are no multiplets, spin–orbit splittings, satellites or widths. The structures were relaxed beforehand in our DFT code's HSE06. The runs have the one k-point (¼, ¼, ¼). The electron leaves the cell, and the hole's periodic images are removed by this study's own solution of Komsa and Pasquarello's model, with the layers' calculated optical permittivities. That leaves a lone hole at its nearest interface, with the thick layer on each side going on for ever, and with any layer of under 8.5 Å between them as it is. No layer has free carriers. The defect has the lowest form that a search found near its site, from starts that were built by rule or proposed by learned potentials. It's named as it was built, and its bonds show what it became. Only a few of the added and near atoms have a hole. Most near ones were picked for a bond to an added atom or for the largest change of their potential in our DFT code, so they aren't typical. Each charge has the spin that a search for lower electronic states found in our DFT code, and keeps it with the hole. Of the charges that stayed at the defect, those given are up to three that HSE06 has lowest as the Fermi level crosses the gap of Ge, with the one at its top, and the neutral one of a bare O vacancy. None under −4 was tried, and those over +4 only for some impurities and added protons. The defect's own images are removed by that model too, with static permittivities, and its cell is lined up with the clean stack at the far atoms. Each binding energy is calculated as a difference from the same line in a gas, and put on an absolute scale by the measured O 1s at 539.9 eV in H₂O (as given in Huang, J. Chem. Theory Comput., 20, 7990, 2024). A shift uses no measured value. The valence edge of Ge is its bulk's, at the layer's middle in the clean stack, in each functional's own bands, and a crystal's includes spin–orbit coupling. Its distance from this cell's last filled level is our DFT code's, with r²SCAN's for PBEsol. A measurement from the Fermi level is higher by that level's height over the edge. Against measurements, this study's HSE06 values (r²SCAN's at metals) were off on average by 0.32 eV (28.4%) in 55 shifts of atoms at interfaces or defects (with the right sign in 50 of the 51 of 0.3 eV or more), 0.33 eV (12.1%) in 16 shifts between layers (with the right sign in 16 of the 16 of 0.3 eV or more) and 0.42 eV (42% of a typical shift of 1 eV) in 38 lines counted from another element's or from a metal's Fermi level. Our marks are 25% with nine right signs in ten for each of the first two groups, and 0.5 eV for the third. By those, the first misses. Without GeO₂'s values, whose miss led us to change Ge's PAW file, the first group was 0.29 eV (26.6%) off, and the first misses. 49 more measured values have no calculated one. A measured peak's assignment to a bonding is itself often inferred, and some were measured on another shell, as Ga's and Ge's 3d. Of the shifts in the first two groups, O's 12 were 0.50 eV (32.1%) off. As a test of the frozen core, HSE06's shifts between gas molecules were set against all-electron ΔSCF in PySCF: O 1s was, on average over 15 shifts, 0.02 eV (1%) off. Each value is one atom's, in one small model, and atoms of one bonding differ by a few tenths of an eV in a glass. The core is frozen but for the hole."], "members": [{"member": "a dangling bond on Ge, backed by three Ge, with Cl (built at H107), 0.2 Å into the amorphous HfO₂ from interface 2: O206, 4.0 Å from the defect's centre, with bonds to three Hf", "note": "With the defect in charge 0, 9 bonds beyond the defect's own atoms have formed or broken, so the changes include a rearrangement of the stack."}, {"member": "a dangling bond on Ge, backed by two Ge and one O, with Cl (built at H105), 0.1 Å into the amorphous HfO₂ from interface 2: O168, 3.6 Å from the defect's centre, with bonds to two Hf", "HSE06": -0.42, "r²SCAN": -0.41, "PBEsol": -0.37}]}]}